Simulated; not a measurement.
{"formula": "TaAlB", "space_group": "Cmcm", "property": "orbital make-up of the electronic states", "method": {"name": "r²SCAN, with Löwdin's projections of the states", "program": "our DFT code", "known_error": "In our tests on 61 crystals, our DFT code and VASP agreed within 0.05 eV on a centre and 1 point on a share nine times in ten, but another choice of orbitals often changes a share by 10 to 60% of itself, and typically moves a centre by 0.1 eV, or by 0.3 for an early metal's d and 0.7 for a metal's p."}, "notes": ["Our DFT code projects the states on free atoms' orbitals, made orthogonal by Löwdin's method, and our own script averages over energy, so counts and shares are approximate.", "A shell's centre is the mean energy of the middle 80% of its filled states, over all its element's atoms, and its marks are the means around their 10% and 90% points. Its count includes its share of the bonds, so a formally empty shell has one too.", "Energies are from the Fermi level, and states are counted down to −17 eV. A shell may have gaps between its marks, so its centre is a mean and needn't be a level. Weight in a distant band can pull a mark far out, and the centre too.", "Densities of states are of both spins, and are converged to about 5%, except beside narrow peaks and in dips. Those at the Fermi level are averaged over about 0.1 eV, so beside a steep edge they take in its tail.", "The rest of the states lies in shells that aren't named, such as most elements' outer s, or in no orbital, as between the atoms. Most metals' empty p shells aren't projected on, so their neighbours' counts and shares take in part of that weight.", "These states are calculated without spin–orbit coupling, which would split Ta 5d."], "structure": {"cell": {"a": 3.312, "b": 14.557, "c": 3.095}, "sites": [["Ta", "4c", 0, 0.0889, 0.25], ["Al", "4c", 0, 0.2989, 0.25], ["B", "4c", 0, 0.4688, 0.25]], "relaxed_in": "r²SCAN", "starting_structure": "a calculated one from the Alexandria database"}, "values": {"filled_shells": {"Ta 5d": {"electrons_per_atom": 4.1, "centre_eV": -3.11, "lower_mark_eV": -7.6, "upper_mark_eV": -0.6}, "Al 3p": {"electrons_per_atom": 2.1, "centre_eV": -4.01, "lower_mark_eV": -8.5, "upper_mark_eV": -1.0}, "B 2p": {"electrons_per_atom": 2.5, "centre_eV": -5.16, "lower_mark_eV": -9.5, "upper_mark_eV": -2.1}}, "states_at_the_fermi_level_per_eV_per_atom": 0.32, "mean_states_per_eV_per_atom_in_ranges_from_the_fermi_level": {"−1.5 to 0 eV": 0.41, "−0.3 to 0 eV": 0.34, "0 to 0.3 eV": 0.3, "0 to 1.5 eV": 0.23}, "shares_at_the_fermi_level_percent": {"Ta 5d": 70, "Al 3p": 15, "B 2p": 8, "the rest": 7}, "states_at_the_fermi_level_per_eV_per_atom_of_its_element": {"Ta 5d": 0.68, "Al 3p": 0.15, "B 2p": 0.074}}, "ground_state": {"method": "r²SCAN", "program": "our DFT code", "energy_above_hull_meV_per_atom": 58, "magnetic_order": "none"}, "notes_on_the_results": {"notes": ["Within 1.5 eV of the Fermi level the density of states, per eV and atom and averaged over about 0.1 eV, is highest (0.54) at −1.40 eV. Within 1.5 eV of the Fermi level it is lowest (0.12) at +1.20 eV."]}, "run_times": {"this_property": ["Our DFT code, r²SCAN single point with density of states (6 atoms, 11×11×11 k-mesh, 8,400-point k-mesh for the density of states): 14 s on 16 vCPUs (AMD EPYC)."]}}